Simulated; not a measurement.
{"formula": "C12H16N2O6S2", "space_group": "P2_1/c", "property": "electric field gradients and quadrupole couplings", "method": {"name": "r²SCAN+rVV10", "program": "dft", "known_error": "In our tests on 74 crystals, 83 quadrupole couplings of various elements lay typically 10% from the measured ones, and within 25% four times in five, though small ones can be far off."}, "notes": ["The gradients are for atoms at rest. Vzz is the tensor's principal value of largest size. A coupling is the size of eQVzz/h, for the isotope's tabulated quadrupole moment Q (Stone, IAEA, INDC(NDS)-0833, 2021). A site's number counts its element's sites in the structure's order.", "Our tests had no ²H, and no ¹⁴N in a molecule. Where water or a CH₃, NH₃ or NH₄ group turns, a measured coupling is an average, and can be far smaller.", "The remaining notes are on the crystal's structure and ground state.", "In a crystal of molecules, the gap in r²SCAN+rVV10 was typically 35 to 45% narrower than by G₀W₀ in our tests."], "caution": "Some of these results are doubtful; see the notes after them.", "structure": {"cell": {"a": 11.176, "b": 8.09, "c": 8.289, "beta": 98.52}, "sites": [["C", "4e", 0.0025, 0.1229, 0.2816], ["C", "4e", 0.0623, 0.012, 0.0334], ["C", "4e", 0.0914, 0.08, 0.192], ["C", "4e", 0.1201, 0.601, 0.2823], ["C", "4e", 0.1513, 0.5346, 0.4353], ["C", "4e", 0.4533, 0.5486, 0.0381], ["H", "4e", 0.0266, 0.1743, 0.4027], ["H", "4e", 0.1905, 0.6373, 0.2127], ["H", "4e", 0.1851, 0.0983, 0.2433], ["H", "4e", 0.4048, 0.0294, 0.6138], ["H", "4e", 0.3882, 0.607, 0.9444], ["H", "4e", 0.4262, 0.2458, 0.4191], ["H", "4e", 0.4388, 0.1365, 0.2512], ["H", "4e", 0.4488, 0.7639, 0.1701], ["O", "4e", 0.3241, 0.1733, 0.0363], ["O", "4e", 0.3326, 0.5959, 0.663], ["O", "4e", 0.3748, 0.5686, 0.3835], ["N", "4e", 0.486, 0.1814, 0.3575], ["S", "4e", 0.3073, -0.0058, 1.0073]], "relaxed_in": "r²SCAN+rVV10", "starting_structure": "a measured one from the Crystallography Open Database"}, "values": {"sites": {"C1": {"Vzz_1e21_V_per_m2": 3.1, "asymmetry": 0.17}, "C2": {"Vzz_1e21_V_per_m2": 2.43, "asymmetry": 0.31}, "C3": {"Vzz_1e21_V_per_m2": 3.2, "asymmetry": 0.31}, "C4": {"Vzz_1e21_V_per_m2": 3.41, "asymmetry": 0.13}, "C5": {"Vzz_1e21_V_per_m2": -2.05, "asymmetry": 0.2}, "C6": {"Vzz_1e21_V_per_m2": 3.62, "asymmetry": 0.41}, "H1": {"Vzz_1e21_V_per_m2": 2.87, "asymmetry": 0.06, "isotope": "2H", "quadrupole_coupling_size_MHz": 0.198, "highest_NQR_line_MHz": 0.152}, "H2": {"Vzz_1e21_V_per_m2": 2.83, "asymmetry": 0.05, "isotope": "2H", "quadrupole_coupling_size_MHz": 0.196, "highest_NQR_line_MHz": 0.149}, "H3": {"Vzz_1e21_V_per_m2": 2.89, "asymmetry": 0.08, "isotope": "2H", "quadrupole_coupling_size_MHz": 0.2, "highest_NQR_line_MHz": 0.154}, "H4": {"Vzz_1e21_V_per_m2": 2.67, "asymmetry": 0.05, "isotope": "2H", "quadrupole_coupling_size_MHz": 0.184, "highest_NQR_line_MHz": 0.14}, "H5": {"Vzz_1e21_V_per_m2": 2.61, "asymmetry": 0.06, "isotope": "2H", "quadrupole_coupling_size_MHz": 0.18, "highest_NQR_line_MHz": 0.138}, "H6": {"Vzz_1e21_V_per_m2": 2.45, "asymmetry": 0.05, "isotope": "2H", "quadrupole_coupling_size_MHz": 0.169, "highest_NQR_line_MHz": 0.129}, "H7": {"Vzz_1e21_V_per_m2": 3.08, "asymmetry": 0.02, "isotope": "2H", "quadrupole_coupling_size_MHz": 0.213, "highest_NQR_line_MHz": 0.161}, "H8": {"Vzz_1e21_V_per_m2": 2.48, "asymmetry": 0.06, "isotope": "2H", "quadrupole_coupling_size_MHz": 0.171, "highest_NQR_line_MHz": 0.131}, "O1": {"Vzz_1e21_V_per_m2": 12.2, "asymmetry": 0.09, "isotope": "17O", "quadrupole_coupling_size_MHz": 7.56, "highest_NQR_line_MHz": 2.26}, "O2": {"Vzz_1e21_V_per_m2": 12.3, "asymmetry": 0.1, "isotope": "17O", "quadrupole_coupling_size_MHz": 7.6, "highest_NQR_line_MHz": 2.28}, "O3": {"Vzz_1e21_V_per_m2": 12.0, "asymmetry": 0.08, "isotope": "17O", "quadrupole_coupling_size_MHz": 7.41, "highest_NQR_line_MHz": 2.22}, "N": {"Vzz_1e21_V_per_m2": 2.71, "asymmetry": 0.34, "Vzz_axis": "towards a neighbouring C", "isotope": "14N", "quadrupole_coupling_size_MHz": 1.34, "highest_NQR_line_MHz": 1.12}, "S": {"Vzz_1e21_V_per_m2": -1.45, "asymmetry": 0.88, "isotope": "33S", "quadrupole_coupling_size_MHz": 2.43, "highest_NQR_line_MHz": 1.36}}}, "ground_state": {"method": "r²SCAN+rVV10", "program": "dft", "energy_above_hull_meV_per_atom": 160, "magnetic_order": "none"}, "notes_on_the_results": {"notes": ["By Löwdin's projections, N's p orbital along the axis of Vzz holds 1.26 electrons, and the two across it 1.42 each on average. These counts move charge from anions to cations, so they compare only between sites with like neighbours, and to about 0.03 electron. In our tests an imbalance of under 0.2 electron followed the gradient poorly.", "Where the asymmetry is near 1, Vzz's sign and axis say little."]}, "run_times": {"this_property": ["r²SCAN+rVV10 single point with electric field gradients (76 atoms, 60 k-points): 17 s on 16 vCPUs (AMD EPYC).", "r²SCAN+rVV10 single point (76 atoms, 60 k-points): 25 s on 16 vCPUs (AMD EPYC).", "Together these used 11 vCPU-minutes."]}}